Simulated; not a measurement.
{"series": "The ions of Ir(CO)X, in the gas", "what_changes": "the ligand X", "about": "These values are gathered from the members' own records, and the series may have further members that aren't given here. A pair of members is compared in the methods that have both. The methods disagree on it if two put it in opposite orders, each by more than any stated margin, and it's otherwise too close to tell if one is within that margin. Signs are counted likewise. A percentage is null where the mean size is within the margin. Agreement between methods doesn't show that they're right.", "quantities": [{"quantity": "the vertical ionisation energy, in eV", "methods_and_checks": ["Single points in PySCF, in a triple-zeta basis with diffuse functions (quadruple zeta for CCSD(T)), on ωB97X-D3(BJ) structures, with a shared spin–orbit shift and, unless the value is vertical, zero-point energy. A member may never have been made. The check that follows covers only the members that are marked as within it. On 24 measured vertical ionisation energies of transition metals' compounds (d⁰ and d¹⁰ halides and oxides, metallocenes and two carbonyls), ωB97M-V is off by a mean of 0.22 eV (2.3%), which passes the limit of 5% that was set beforehand, as do its trends."], "members": [{"member": "IrCp(CO) (X = Cp)", "note": "The singlet of IrCp(CO) lies too close to its triplet to be sure of its spin.", "ωB97M-V": 7.14, "PBE0-D3(BJ)": 7.18, "r²SCAN-D4": 7.27, "B2GP-PLYP-D3(BJ)": 7.12, "CCSD(T)": 7.17}, {"member": "Ir(MeCp)(CO) (X = MeCp, methylcyclopentadienyl)", "note": "The singlet of Ir(MeCp)(CO) lies too close to its triplet to be sure of its spin.", "ωB97M-V": 6.96, "PBE0-D3(BJ)": 6.99, "r²SCAN-D4": 7.08, "B2GP-PLYP-D3(BJ)": 6.93}, {"member": "Ir(EtCp)(CO) (X = EtCp, ethylcyclopentadienyl)", "note": "The singlet of Ir(EtCp)(CO) lies too close to its triplet to be sure of its spin.", "ωB97M-V": 6.93, "PBE0-D3(BJ)": 6.96, "r²SCAN-D4": 7.05, "B2GP-PLYP-D3(BJ)": 6.91}, {"member": "Ir(C5Me5)(CO) (X = C5Me5, pentamethylcyclopentadienyl)", "note": "The singlet of Ir(C5Me5)(CO) lies too close to its triplet to be sure of its spin.", "ωB97M-V": 6.33, "PBE0-D3(BJ)": 6.3, "r²SCAN-D4": 6.34, "B2GP-PLYP-D3(BJ)": 6.24}, {"member": "Ir(allyl)(CO) (X = allyl, allyl)", "ωB97M-V": 7.49, "PBE0-D3(BJ)": 7.59, "r²SCAN-D4": 7.66, "B2GP-PLYP-D3(BJ)": 7.8, "CCSD(T)": 7.76}, {"member": "IrH(CO) (X = H)", "ωB97M-V": 8.19, "PBE0-D3(BJ)": 8.31, "r²SCAN-D4": 8.38, "B2GP-PLYP-D3(BJ)": 8.5, "CCSD(T)": 8.46}, {"member": "IrMe(CO) (X = Me)", "ωB97M-V": 7.89, "PBE0-D3(BJ)": 7.97, "r²SCAN-D4": 8.04, "B2GP-PLYP-D3(BJ)": 8.17, "CCSD(T)": 8.15}, {"member": "Ir(SiH3)(CO) (X = SiH3, silyl)", "ωB97M-V": 8.13, "PBE0-D3(BJ)": 8.23, "r²SCAN-D4": 8.29, "B2GP-PLYP-D3(BJ)": 8.46, "CCSD(T)": 8.43}, {"member": "IrF(CO) (X = F)", "ωB97M-V": 10.08, "PBE0-D3(BJ)": 10.14, "r²SCAN-D4": 10.09, "B2GP-PLYP-D3(BJ)": 10.28, "CCSD(T)": 10.19}, {"member": "IrCl(CO) (X = Cl)", "ωB97M-V": 9.74, "PBE0-D3(BJ)": 9.69, "r²SCAN-D4": 9.66, "B2GP-PLYP-D3(BJ)": 9.78, "CCSD(T)": 9.79}, {"member": "IrBr(CO) (X = Br)", "ωB97M-V": 9.35, "PBE0-D3(BJ)": 9.32, "r²SCAN-D4": 9.31, "B2GP-PLYP-D3(BJ)": 9.4, "CCSD(T)": 9.41}, {"member": "IrI(CO) (X = I)", "note": "The methods disagree on the spin of IrI(CO): the singlet is lower in B2GP-PLYP-D3(BJ), by up to 0.19 eV. The relaxed IrI(CO) is taken as the triplet in every method.", "ωB97M-V": 8.8, "PBE0-D3(BJ)": 8.82, "r²SCAN-D4": 8.83, "B2GP-PLYP-D3(BJ)": 8.84, "CCSD(T)": 8.84}, {"member": "Ir(acac)(CO) (X = acac, acetylacetonato)", "ωB97M-V": 7.51, "PBE0-D3(BJ)": 7.52, "r²SCAN-D4": 7.55, "B2GP-PLYP-D3(BJ)": 7.75}, {"member": "Ir(hfac)(CO) (X = hfac, hexafluoroacetylacetonato)", "ωB97M-V": 8.39, "PBE0-D3(BJ)": 8.44, "r²SCAN-D4": 8.47, "B2GP-PLYP-D3(BJ)": 8.67}, {"member": "Ir(thd)(CO) (X = thd, 2,2,6,6-tetramethyl-3,5-heptanedionato)", "ωB97M-V": 7.36, "PBE0-D3(BJ)": 7.34, "r²SCAN-D4": 7.36, "B2GP-PLYP-D3(BJ)": 7.58}, {"member": "Ir(Me-amd)(CO) (X = Me-amd, N,N'-dimethylacetamidinato)", "ωB97M-V": 6.98, "PBE0-D3(BJ)": 6.93, "r²SCAN-D4": 6.84, "B2GP-PLYP-D3(BJ)": 7.28}, {"member": "Ir(iPr-amd)(CO) (X = iPr-amd, N,N'-diisopropylacetamidinato)", "ωB97M-V": 6.83, "PBE0-D3(BJ)": 6.75, "r²SCAN-D4": 6.65, "B2GP-PLYP-D3(BJ)": 7.0}], "agreement": {"margin": 0.05, "all methods": {"on_each_member's_sign": {"agree": 17, "disagree": 0}, "on_each_pair's_order": {"agree": 128, "disagree": 5, "too_close_to_tell": 3}}, "PBE0-D3(BJ) against ωB97M-V": {"on_each_member's_sign": {"agree": 17, "disagree": 0}, "on_each_pair's_order": {"agree": 132, "disagree": 0, "too_close_to_tell": 4}, "mean_difference": 0.0224, "mean_absolute_difference_as_percent_of_the_mean_size": 0.7, "mean_absolute_difference_in_changes_between_members_as_percent_of_their_mean_size": 5.6}, "r²SCAN-D4 against ωB97M-V": {"on_each_member's_sign": {"agree": 17, "disagree": 0}, "on_each_pair's_order": {"agree": 132, "disagree": 0, "too_close_to_tell": 4}, "mean_difference": 0.0453, "mean_absolute_difference_as_percent_of_the_mean_size": 1.2, "mean_absolute_difference_in_changes_between_members_as_percent_of_their_mean_size": 10.2}, "B2GP-PLYP-D3(BJ) against ωB97M-V": {"on_each_member's_sign": {"agree": 17, "disagree": 0}, "on_each_pair's_order": {"agree": 128, "disagree": 3, "too_close_to_tell": 5}, "mean_difference": 0.154, "mean_absolute_difference_as_percent_of_the_mean_size": 2.2, "mean_absolute_difference_in_changes_between_members_as_percent_of_their_mean_size": 13.5}, "CCSD(T) against ωB97M-V": {"on_each_member's_sign": {"agree": 9, "disagree": 0}, "on_each_pair's_order": {"agree": 35, "disagree": 0, "too_close_to_tell": 1}, "mean_difference": 0.154, "mean_absolute_difference_as_percent_of_the_mean_size": 1.8, "mean_absolute_difference_in_changes_between_members_as_percent_of_their_mean_size": 10.9}}}, {"quantity": "the adiabatic ionisation energy, in eV", "methods_and_checks": ["Single points in PySCF, in a triple-zeta basis with diffuse functions (quadruple zeta for CCSD(T)), on ωB97X-D3(BJ) structures, with a shared spin–orbit shift and, unless the value is vertical, zero-point energy. A member may never have been made. Each ion has the lowest form that any start reached. Other isomers weren't searched for, and may lie lower. The check that follows covers only the members that are marked as within it. On 23 measured adiabatic ionisation energies of transition metals' compounds (small oxides, carbonyls, Cp compounds and three monofluorides), ωB97M-V is off by a mean of 0.22 eV (2.9%), which passes the limit of 5% that was set beforehand, as do its trends."], "members": [{"member": "IrCp(CO) (X = Cp)", "note": "The singlet of IrCp(CO) lies too close to its triplet to be sure of its spin.", "ωB97M-V": 6.87, "PBE0-D3(BJ)": 6.94, "r²SCAN-D4": 7.08, "B2GP-PLYP-D3(BJ)": 6.89, "CCSD(T)": 6.94}, {"member": "Ir(MeCp)(CO) (X = MeCp, methylcyclopentadienyl)", "note": "The singlet of Ir(MeCp)(CO) lies too close to its triplet to be sure of its spin.", "ωB97M-V": 6.69, "PBE0-D3(BJ)": 6.74, "r²SCAN-D4": 6.87, "B2GP-PLYP-D3(BJ)": 6.69}, {"member": "Ir(EtCp)(CO) (X = EtCp, ethylcyclopentadienyl)", "note": "The singlet of Ir(EtCp)(CO) lies too close to its triplet to be sure of its spin.", "ωB97M-V": 6.65, "PBE0-D3(BJ)": 6.69, "r²SCAN-D4": 6.82, "B2GP-PLYP-D3(BJ)": 6.65}, {"member": "Ir(C5Me5)(CO) (X = C5Me5, pentamethylcyclopentadienyl)", "note": "The singlet of Ir(C5Me5)(CO) lies too close to its triplet to be sure of its spin.", "ωB97M-V": 6.12, "PBE0-D3(BJ)": 6.12, "r²SCAN-D4": 6.21, "B2GP-PLYP-D3(BJ)": 6.08}, {"member": "Ir(allyl)(CO) (X = allyl, allyl)", "ωB97M-V": 7.28, "PBE0-D3(BJ)": 7.45, "r²SCAN-D4": 7.55, "B2GP-PLYP-D3(BJ)": 7.65, "CCSD(T)": 7.57}, {"member": "IrH(CO) (X = H)", "ωB97M-V": 8.08, "PBE0-D3(BJ)": 8.27, "r²SCAN-D4": 8.38, "B2GP-PLYP-D3(BJ)": 8.46, "CCSD(T)": 8.4}, {"member": "IrMe(CO) (X = Me)", "ωB97M-V": 7.79, "PBE0-D3(BJ)": 7.93, "r²SCAN-D4": 8.04, "B2GP-PLYP-D3(BJ)": 8.14, "CCSD(T)": 8.09}, {"member": "Ir(SiH3)(CO) (X = SiH3, silyl)", "note": "Ir(SiH3)(CO)⁺ has 1 new Ir–H contact at a bonding distance (1.74 Å). So this value isn't comparable with an intact ion's. ωB97M-V is 0.40 eV from CCSD(T) for this value, so the main value is unsure.", "ωB97M-V": 7.35, "PBE0-D3(BJ)": 7.62, "r²SCAN-D4": 7.75, "B2GP-PLYP-D3(BJ)": 7.82, "CCSD(T)": 7.75}, {"member": "IrF(CO) (X = F)", "ωB97M-V": 9.61, "PBE0-D3(BJ)": 9.74, "r²SCAN-D4": 9.7, "B2GP-PLYP-D3(BJ)": 9.81, "CCSD(T)": 9.74}, {"member": "IrCl(CO) (X = Cl)", "ωB97M-V": 9.22, "PBE0-D3(BJ)": 9.22, "r²SCAN-D4": 9.15, "B2GP-PLYP-D3(BJ)": 9.23, "CCSD(T)": 9.2}, {"member": "IrBr(CO) (X = Br)", "ωB97M-V": 9.04, "PBE0-D3(BJ)": 9.0, "r²SCAN-D4": 8.91, "B2GP-PLYP-D3(BJ)": 8.97, "CCSD(T)": 8.96}, {"member": "IrI(CO) (X = I)", "note": "The methods disagree on the spin of IrI(CO): the singlet is lower in B2GP-PLYP-D3(BJ), by up to 0.19 eV. The relaxed IrI(CO) is taken as the triplet in every method.", "ωB97M-V": 8.77, "PBE0-D3(BJ)": 8.65, "r²SCAN-D4": 8.59, "B2GP-PLYP-D3(BJ)": 8.54, "CCSD(T)": 8.54}, {"member": "Ir(acac)(CO) (X = acac, acetylacetonato)", "ωB97M-V": 7.34, "PBE0-D3(BJ)": 7.41, "r²SCAN-D4": 7.49, "B2GP-PLYP-D3(BJ)": 7.64}, {"member": "Ir(hfac)(CO) (X = hfac, hexafluoroacetylacetonato)", "ωB97M-V": 8.21, "PBE0-D3(BJ)": 8.31, "r²SCAN-D4": 8.4, "B2GP-PLYP-D3(BJ)": 8.54}, {"member": "Ir(thd)(CO) (X = thd, 2,2,6,6-tetramethyl-3,5-heptanedionato)", "ωB97M-V": 7.19, "PBE0-D3(BJ)": 7.24, "r²SCAN-D4": 7.3, "B2GP-PLYP-D3(BJ)": 7.48}, {"member": "Ir(Me-amd)(CO) (X = Me-amd, N,N'-dimethylacetamidinato)", "ωB97M-V": 6.7, "PBE0-D3(BJ)": 6.7, "r²SCAN-D4": 6.67, "B2GP-PLYP-D3(BJ)": 6.85}, {"member": "Ir(iPr-amd)(CO) (X = iPr-amd, N,N'-diisopropylacetamidinato)", "ωB97M-V": 6.56, "PBE0-D3(BJ)": 6.52, "r²SCAN-D4": 6.48, "B2GP-PLYP-D3(BJ)": 6.67}], "agreement": {"margin": 0.05, "all methods": {"on_each_member's_sign": {"agree": 17, "disagree": 0}, "on_each_pair's_order": {"agree": 126, "disagree": 3, "too_close_to_tell": 7}}, "PBE0-D3(BJ) against ωB97M-V": {"on_each_member's_sign": {"agree": 17, "disagree": 0}, "on_each_pair's_order": {"agree": 130, "disagree": 0, "too_close_to_tell": 6}, "mean_difference": 0.0635, "mean_absolute_difference_as_percent_of_the_mean_size": 1.1, "mean_absolute_difference_in_changes_between_members_as_percent_of_their_mean_size": 9.2}, "r²SCAN-D4 against ωB97M-V": {"on_each_member's_sign": {"agree": 17, "disagree": 0}, "on_each_pair's_order": {"agree": 130, "disagree": 1, "too_close_to_tell": 5}, "mean_difference": 0.113, "mean_absolute_difference_as_percent_of_the_mean_size": 2.2, "mean_absolute_difference_in_changes_between_members_as_percent_of_their_mean_size": 15.6}, "B2GP-PLYP-D3(BJ) against ωB97M-V": {"on_each_member's_sign": {"agree": 17, "disagree": 0}, "on_each_pair's_order": {"agree": 127, "disagree": 0, "too_close_to_tell": 9}, "mean_difference": 0.155, "mean_absolute_difference_as_percent_of_the_mean_size": 2.6, "mean_absolute_difference_in_changes_between_members_as_percent_of_their_mean_size": 19.2}, "CCSD(T) against ωB97M-V": {"on_each_member's_sign": {"agree": 9, "disagree": 0}, "on_each_pair's_order": {"agree": 36, "disagree": 0}, "mean_difference": 0.131, "mean_absolute_difference_as_percent_of_the_mean_size": 2.5, "mean_absolute_difference_in_changes_between_members_as_percent_of_their_mean_size": 21.7}}}, {"quantity": "the adiabatic electron affinity, in eV", "methods_and_checks": ["Single points in PySCF, in a triple-zeta basis with diffuse functions (quadruple zeta for CCSD(T)), on ωB97X-D3(BJ) structures, with a shared spin–orbit shift and, unless the value is vertical, zero-point energy. A member may never have been made. Each ion has the lowest form that any start reached. Other isomers weren't searched for, and may lie lower. The check that follows covers only the members that are marked as within it. On 36 measured adiabatic electron affinities of transition metals' compounds (mostly oxides and carbonyls, with only two halides), ωB97M-V is off by a mean of 0.20 eV (9.8%), which passes the limit of 12% that was set beforehand, as do its trends."], "members": [{"member": "IrCp(CO) (X = Cp)", "note": "The singlet of IrCp(CO) lies too close to its triplet to be sure of its spin.", "ωB97M-V": 1.53, "PBE0-D3(BJ)": 1.56, "r²SCAN-D4": 1.61, "B2GP-PLYP-D3(BJ)": 1.81, "CCSD(T)": 1.72}, {"member": "Ir(MeCp)(CO) (X = MeCp, methylcyclopentadienyl)", "note": "The singlet of Ir(MeCp)(CO) lies too close to its triplet to be sure of its spin.", "ωB97M-V": 1.48, "PBE0-D3(BJ)": 1.51, "r²SCAN-D4": 1.55, "B2GP-PLYP-D3(BJ)": 1.76}, {"member": "Ir(EtCp)(CO) (X = EtCp, ethylcyclopentadienyl)", "note": "The singlet of Ir(EtCp)(CO) lies too close to its triplet to be sure of its spin.", "ωB97M-V": 1.52, "PBE0-D3(BJ)": 1.54, "r²SCAN-D4": 1.59, "B2GP-PLYP-D3(BJ)": 1.79}, {"member": "Ir(C5Me5)(CO) (X = C5Me5, pentamethylcyclopentadienyl)", "note": "The singlet of Ir(C5Me5)(CO) lies too close to its triplet to be sure of its spin.", "ωB97M-V": 1.29, "PBE0-D3(BJ)": 1.29, "r²SCAN-D4": 1.33, "B2GP-PLYP-D3(BJ)": 1.52}, {"member": "Ir(allyl)(CO) (X = allyl, allyl)", "ωB97M-V": 1.15, "PBE0-D3(BJ)": 1.22, "r²SCAN-D4": 1.35, "B2GP-PLYP-D3(BJ)": 1.25, "CCSD(T)": 1.25}, {"member": "IrH(CO) (X = H)", "note": "The spin–orbit shift, which is only rough for a transition metal's ions, is 0.33 eV for this value.", "ωB97M-V": 2.1, "PBE0-D3(BJ)": 1.99, "r²SCAN-D4": 2.01, "B2GP-PLYP-D3(BJ)": 2.05, "CCSD(T)": 2.01}, {"member": "IrMe(CO) (X = Me)", "note": "The spin–orbit shift, which is only rough for a transition metal's ions, is 0.30 eV for this value.", "ωB97M-V": 2.24, "PBE0-D3(BJ)": 2.09, "r²SCAN-D4": 2.06, "B2GP-PLYP-D3(BJ)": 2.14, "CCSD(T)": 2.17}, {"member": "Ir(SiH3)(CO) (X = SiH3, silyl)", "note": "The spin–orbit shift, which is only rough for a transition metal's ions, is 0.34 eV for this value.", "ωB97M-V": 2.19, "PBE0-D3(BJ)": 2.04, "r²SCAN-D4": 1.99, "B2GP-PLYP-D3(BJ)": 1.93, "CCSD(T)": 2.01}, {"member": "IrF(CO) (X = F)", "ωB97M-V": 2.95, "PBE0-D3(BJ)": 2.96, "r²SCAN-D4": 3.07, "B2GP-PLYP-D3(BJ)": 3.27, "CCSD(T)": 3.2}, {"member": "IrCl(CO) (X = Cl)", "ωB97M-V": 3.15, "PBE0-D3(BJ)": 3.15, "r²SCAN-D4": 3.26, "B2GP-PLYP-D3(BJ)": 3.46, "CCSD(T)": 3.39}, {"member": "IrBr(CO) (X = Br)", "ωB97M-V": 3.19, "PBE0-D3(BJ)": 3.2, "r²SCAN-D4": 3.3, "B2GP-PLYP-D3(BJ)": 3.51, "CCSD(T)": 3.43}, {"member": "IrI(CO) (X = I)", "note": "The methods disagree on the spin of IrI(CO): the singlet is lower in B2GP-PLYP-D3(BJ), by up to 0.19 eV. The relaxed IrI(CO) is taken as the triplet in every method.", "ωB97M-V": 3.22, "PBE0-D3(BJ)": 3.22, "r²SCAN-D4": 3.27, "B2GP-PLYP-D3(BJ)": 3.53, "CCSD(T)": 3.45}, {"member": "Ir(acac)(CO) (X = acac, acetylacetonato)", "ωB97M-V": 1.57, "PBE0-D3(BJ)": 1.58, "r²SCAN-D4": 1.68, "B2GP-PLYP-D3(BJ)": 1.75}, {"member": "Ir(hfac)(CO) (X = hfac, hexafluoroacetylacetonato)", "ωB97M-V": 2.44, "PBE0-D3(BJ)": 2.45, "r²SCAN-D4": 2.56, "B2GP-PLYP-D3(BJ)": 2.63}, {"member": "Ir(thd)(CO) (X = thd, 2,2,6,6-tetramethyl-3,5-heptanedionato)", "ωB97M-V": 1.63, "PBE0-D3(BJ)": 1.62, "r²SCAN-D4": 1.73, "B2GP-PLYP-D3(BJ)": 1.78}, {"member": "Ir(Me-amd)(CO) (X = Me-amd, N,N'-dimethylacetamidinato)", "note": "Ir(Me-amd)(CO)⁻ has 1 stretched or broken Ir–N bond (3.08 Å). So this value isn't comparable with an intact ion's.", "ωB97M-V": 1.32, "PBE0-D3(BJ)": 1.25, "r²SCAN-D4": 1.32, "B2GP-PLYP-D3(BJ)": 1.33}, {"member": "Ir(iPr-amd)(CO) (X = iPr-amd, N,N'-diisopropylacetamidinato)", "ωB97M-V": 1.18, "PBE0-D3(BJ)": 1.2, "r²SCAN-D4": 1.33, "B2GP-PLYP-D3(BJ)": 1.31}], "agreement": {"margin": 0.05, "all methods": {"on_each_member's_sign": {"agree": 17, "disagree": 0}, "on_each_pair's_order": {"agree": 114, "disagree": 2, "too_close_to_tell": 20}}, "PBE0-D3(BJ) against ωB97M-V": {"on_each_member's_sign": {"agree": 17, "disagree": 0}, "on_each_pair's_order": {"agree": 122, "disagree": 0, "too_close_to_tell": 14}, "mean_difference": -0.0165, "mean_absolute_difference_as_percent_of_the_mean_size": 2.0, "mean_absolute_difference_in_changes_between_members_as_percent_of_their_mean_size": 7.8}, "r²SCAN-D4 against ωB97M-V": {"on_each_member's_sign": {"agree": 17, "disagree": 0}, "on_each_pair's_order": {"agree": 118, "disagree": 0, "too_close_to_tell": 18}, "mean_difference": 0.0506, "mean_absolute_difference_as_percent_of_the_mean_size": 5.3, "mean_absolute_difference_in_changes_between_members_as_percent_of_their_mean_size": 13.7}, "B2GP-PLYP-D3(BJ) against ωB97M-V": {"on_each_member's_sign": {"agree": 17, "disagree": 0}, "on_each_pair's_order": {"agree": 119, "disagree": 1, "too_close_to_tell": 16}, "mean_difference": 0.157, "mean_absolute_difference_as_percent_of_the_mean_size": 10.2, "mean_absolute_difference_in_changes_between_members_as_percent_of_their_mean_size": 22.0}, "CCSD(T) against ωB97M-V": {"on_each_member's_sign": {"agree": 9, "disagree": 0}, "on_each_pair's_order": {"agree": 32, "disagree": 0, "too_close_to_tell": 4}, "mean_difference": 0.101, "mean_absolute_difference_as_percent_of_the_mean_size": 7.3, "mean_absolute_difference_in_changes_between_members_as_percent_of_their_mean_size": 21.5}}}, {"quantity": "the peak of the total cross section for ionisation by electrons, in Å²", "methods_and_checks": ["The binary-encounter-Bethe (BEB) model, on PySCF's Hartree–Fock orbitals with its threshold moved to DFT's ionisation energy, or on G₀W₀'s levels from ωB97X-D3(BJ). Both have core potentials beyond Ne. On 1 measured peak cross section of a transition metal's compound, BEB on Hartree–Fock's levels is off by 0.30 Å² (2.0%), but that is too few to judge."], "members": [{"member": "IrCp(CO) (X = Cp)", "note": "The singlet of IrCp(CO) lies too close to its triplet to be sure of its spin.", "BEB on Hartree–Fock's levels": 18.7, "BEB on G₀W₀'s levels": 22.3}, {"member": "Ir(MeCp)(CO) (X = MeCp, methylcyclopentadienyl)", "note": "The singlet of Ir(MeCp)(CO) lies too close to its triplet to be sure of its spin.", "BEB on Hartree–Fock's levels": 21.3, "BEB on G₀W₀'s levels": 25.4}, {"member": "Ir(EtCp)(CO) (X = EtCp, ethylcyclopentadienyl)", "note": "The singlet of Ir(EtCp)(CO) lies too close to its triplet to be sure of its spin.", "BEB on Hartree–Fock's levels": 23.8, "BEB on G₀W₀'s levels": 28.2}, {"member": "Ir(C5Me5)(CO) (X = C5Me5, pentamethylcyclopentadienyl)", "note": "The singlet of Ir(C5Me5)(CO) lies too close to its triplet to be sure of its spin.", "BEB on Hartree–Fock's levels": 31.6, "BEB on G₀W₀'s levels": 37.6}, {"member": "Ir(allyl)(CO) (X = allyl, allyl)", "BEB on Hartree–Fock's levels": 16.8, "BEB on G₀W₀'s levels": 19.5}, {"member": "IrH(CO) (X = H)", "BEB on Hartree–Fock's levels": 9.8, "BEB on G₀W₀'s levels": 11.3}, {"member": "IrMe(CO) (X = Me)", "BEB on Hartree–Fock's levels": 12.5, "BEB on G₀W₀'s levels": 14.4}, {"member": "Ir(SiH3)(CO) (X = SiH3, silyl)", "BEB on Hartree–Fock's levels": 13.6, "BEB on G₀W₀'s levels": 15.5}, {"member": "IrF(CO) (X = F)", "BEB on Hartree–Fock's levels": 8.79, "BEB on G₀W₀'s levels": 10.4}, {"member": "IrCl(CO) (X = Cl)", "BEB on Hartree–Fock's levels": 11.2, "BEB on G₀W₀'s levels": 12.8}, {"member": "IrBr(CO) (X = Br)", "BEB on Hartree–Fock's levels": 12.0, "BEB on G₀W₀'s levels": 13.7}, {"member": "IrI(CO) (X = I)", "note": "The methods disagree on the spin of IrI(CO): the singlet is lower in B2GP-PLYP-D3(BJ), by up to 0.19 eV. The relaxed IrI(CO) is taken as the triplet in every method.", "BEB on Hartree–Fock's levels": 13.2, "BEB on G₀W₀'s levels": 14.9}, {"member": "Ir(acac)(CO) (X = acac, acetylacetonato)", "BEB on Hartree–Fock's levels": 22.5, "BEB on G₀W₀'s levels": 26.7}, {"member": "Ir(hfac)(CO) (X = hfac, hexafluoroacetylacetonato)", "BEB on Hartree–Fock's levels": 22.9, "BEB on G₀W₀'s levels": 27.7}, {"member": "Ir(thd)(CO) (X = thd, 2,2,6,6-tetramethyl-3,5-heptanedionato)", "BEB on Hartree–Fock's levels": 37.2, "BEB on G₀W₀'s levels": 43.8}, {"member": "Ir(Me-amd)(CO) (X = Me-amd, N,N'-dimethylacetamidinato)", "BEB on Hartree–Fock's levels": 23.3, "BEB on G₀W₀'s levels": 27.4}, {"member": "Ir(iPr-amd)(CO) (X = iPr-amd, N,N'-diisopropylacetamidinato)", "BEB on Hartree–Fock's levels": 33.2, "BEB on G₀W₀'s levels": 39.0}], "agreement": {"BEB on G₀W₀'s levels against BEB on Hartree–Fock's levels": {"on_each_member's_sign": {"agree": 17, "disagree": 0}, "on_each_pair's_order": {"agree": 135, "disagree": 1}, "mean_difference": 3.42, "mean_absolute_difference_as_percent_of_the_mean_size": 17.5, "mean_absolute_difference_in_changes_between_members_as_percent_of_their_mean_size": 20.3}}}, {"quantity": "the mean static electronic polarisability, in Å³", "methods_and_checks": ["ωB97M-V without its VV10 term, in PySCF, with all electrons in x2c-TZVPPall and diffuse functions. The polarisability is the electronic part alone, from the dipole in small static fields. The check that follows covers only the members that are marked as within it. On 16 measured polarisabilities (of hydrides, halides, three metallocenes and OsO4), ωB97M-V is off by a mean of 0.31 Å³ (3.6%), which passes the limit of 6% that was set beforehand, as do its trends."], "members": [{"member": "IrCp(CO) (X = Cp)", "note": "The singlet of IrCp(CO) lies too close to its triplet to be sure of its spin.", "ωB97M-V": 16.0}, {"member": "Ir(MeCp)(CO) (X = MeCp, methylcyclopentadienyl)", "note": "The singlet of Ir(MeCp)(CO) lies too close to its triplet to be sure of its spin.", "ωB97M-V": 18.0}, {"member": "Ir(EtCp)(CO) (X = EtCp, ethylcyclopentadienyl)", "note": "The singlet of Ir(EtCp)(CO) lies too close to its triplet to be sure of its spin.", "ωB97M-V": 19.6}, {"member": "Ir(C5Me5)(CO) (X = C5Me5, pentamethylcyclopentadienyl)", "note": "The singlet of Ir(C5Me5)(CO) lies too close to its triplet to be sure of its spin.", "ωB97M-V": 25.5}, {"member": "Ir(allyl)(CO) (X = allyl, allyl)", "ωB97M-V": 13.4}, {"member": "IrH(CO) (X = H)", "ωB97M-V": 8.45}, {"member": "IrMe(CO) (X = Me)", "ωB97M-V": 10.5}, {"member": "Ir(SiH3)(CO) (X = SiH3, silyl)", "ωB97M-V": 12.6}, {"member": "IrF(CO) (X = F)", "ωB97M-V": 7.39}, {"member": "IrCl(CO) (X = Cl)", "ωB97M-V": 10.2}, {"member": "IrBr(CO) (X = Br)", "ωB97M-V": 11.6}, {"member": "IrI(CO) (X = I)", "note": "The methods disagree on the spin of IrI(CO): the singlet is lower in B2GP-PLYP-D3(BJ), by up to 0.19 eV. The relaxed IrI(CO) is taken as the triplet in every method.", "ωB97M-V": 13.9}, {"member": "Ir(acac)(CO) (X = acac, acetylacetonato)", "ωB97M-V": 19.0}, {"member": "Ir(hfac)(CO) (X = hfac, hexafluoroacetylacetonato)", "ωB97M-V": 19.4}, {"member": "Ir(thd)(CO) (X = thd, 2,2,6,6-tetramethyl-3,5-heptanedionato)", "ωB97M-V": 30.0}, {"member": "Ir(Me-amd)(CO) (X = Me-amd, N,N'-dimethylacetamidinato)", "ωB97M-V": 18.4}, {"member": "Ir(iPr-amd)(CO) (X = iPr-amd, N,N'-diisopropylacetamidinato)", "ωB97M-V": 25.3}]}]}